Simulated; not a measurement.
{"formula": "Ca2SnVO6", "space_group": "P2_1/c", "property": "relaxed structure and formation energy", "method": {"name": "r²SCAN+U (U = 1 eV on V)", "program": "dft", "known_error": "On oxides and halides with a U in our tests, it missed measured formation enthalpies by 0.03 eV per atom and volumes by 1% on average. Its competing phases and elements may have used any of our builds. Put on one zero, their energies agreed within 0.13 meV per atom in nine of ten, but about one magnetic run in fifty ended in another state."}, "notes": ["A learned potential took the relaxation's first steps, and DFT finished it. No distortion of lower symmetry was looked for, except any that an order of spins or orbitals brings, so the crystal may be unstable against one.", "The values with spin–orbit coupling rest on a further run, with no atom moved and the spins started along c. All the others leave it out.", "The hull is built from a list of measured and predicted phases of these elements, in the same method. Most of those were relaxed by a learned potential and then loosely by DFT, which in a few left the potential's cell as it was.", "The energies of the metals with a U, and of O₂, F₂ and Cl₂, each have a shift that is fitted to measured formation enthalpies.", "A label such as O1 counts that element's sites, in the structure's order.", "Our list of phases has no other structure of this formula, so none was compared.", "In our tests on six oxides and oxyhalides of Ti or V with one d electron, the gap in r²SCAN with a U was 0.1 to 0.7 eV too narrow in three, but about 0.8 too wide in the three whose measured gaps are only 0.1 to 0.2 eV.", "r²SCAN+U can choose the wrong magnetic order, or give one to a crystal that really has none.", "A U can give moments to a compound with one d electron that really has none, as it does the metal SrVO₃, and VO₂, whose ions really pair."], "caution": "Some of these results are doubtful; see the notes after them.", "values": {"formation_energy_eV_per_atom": -2.74, "energy_above_hull_meV_per_atom": 28, "band_gap_eV": 1.16, "gap_is_direct": false, "least_direct_gap_eV": 1.19, "density_g_per_cm3": 4.95, "volume_Å3_per_atom": 11.6, "magnetic_order": "ferromagnetic", "kind_of_order_is_decided_in_this_method": true, "net_moment_μB_per_formula_unit": 1.0, "formation_energy_with_spin_orbit_eV_per_atom": -2.737, "band_gap_with_spin_orbit_eV": 1.16, "dimensions_of_bonding": 3, "is_polar": false, "nearest_neighbours_Å": {"V–O": 1.89, "Sn–O": 2.04, "Ca–O": 2.31}, "neighbours": {"Ca": "8 O at 2.31 to 2.73 Å [1 more O at 3.15 Å]", "Sn": "6 O (4 at 2.04 and 2 at 2.10 Å) [SnO₆ octahedron]", "V": "6 O (2 at 1.89, 2 at 1.97 and 2 at 1.98 Å) [VO₆ octahedron]", "O1": "1 V at 1.98 Å, 1 Sn at 2.04 Å (V–O–Sn 150°) and 2 Ca at 2.31 and 2.39 Å", "O2": "1 V at 1.89 Å, 1 Sn at 2.10 Å (V–O–Sn 152°) and 3 Ca (1 at 2.37, 1 at 2.59 and 1 at 2.73 Å)", "O3": "1 V at 1.97 Å, 1 Sn at 2.04 Å (V–O–Sn 149°) and 3 Ca (1 at 2.35, 1 at 2.57 and 1 at 2.72 Å)"}, "shortest_distances_of_other_pairs_Å": {"Ca–V": 3.16, "Ca–Sn": 3.16, "Ca–Ca": 3.78, "Sn–V": 3.87}, "lowest_mixture_of_other_formulas": [{"formula": "CaSnO3", "space_group": "Pnma", "share_of_atoms": 0.5, "formation_energy_eV_per_atom": -2.589, "structure_is_from": "the Materials Project"}, {"formula": "CaVO3", "space_group": "P2_1/c", "share_of_atoms": 0.5, "formation_energy_eV_per_atom": -2.946, "structure_is_from": "the Materials Project"}], "energy_above_that_mixture_meV_per_atom": 28}, "structure": {"cell": {"a": 5.383, "b": 5.553, "c": 9.403, "beta": 124.38}, "sites": [["Ca", "4e", 0.262, 0.0508, 0.7504], ["Sn", "2a", 0, 0, 0], ["V", "2d", 0.5, 0, 0.5], ["O", "4e", 0.1638, 0.0303, 0.255], ["O", "4e", 0.2622, 0.6936, 0.0438], ["O", "4e", 0.3528, 0.2092, 0.0506]], "relaxed_in": "r²SCAN+U (U = 1 eV on V)", "before_relaxation": {"source": "a calculated one from the Alexandria database", "space_group": "P2_1/c", "cell": {"a": 5.452, "b": 5.635, "c": 9.524, "beta": 124.42}, "sites": [["Ca", "4e", 0.2622, 0.0515, 0.7501], ["Sn", "2a", 0, 0, 0], ["V", "2d", 0.5, 0, 0.5], ["O", "4e", 0.1596, 0.0337, 0.255], ["O", "4e", 0.263, 0.6934, 0.0459], ["O", "4e", 0.3561, 0.2086, 0.0533]]}}, "notes_on_the_results": {"notes": ["Through its 8 O, Ca shares faces with 1 Sn and 1 V, edges with 4 Ca, 2 Sn and 2 V, and corners with 6 Ca, 1 Sn and 1 V. Through its 6 O, Sn shares faces with 2 Ca, edges with 4 Ca, and corners with 2 Ca and 6 V. Through its 6 O, V shares faces with 2 Ca, edges with 4 Ca, and corners with 2 Ca and 6 Sn.", "The formation energy is relative to fcc Ca, grey Sn, V's fitted energy and O₂'s fitted energy.", "Occupations of the d shells' natural orbitals, out of 1 for each spin, with U = 1 eV on V: V, majority 0.98, 0.36, 0.29, 0.23, 0.22 and minority 0.31, 0.28, 0.19, 0.18, 0.12.", "The electrons with a U may settle in several states, and this is the lowest that a search found in this cell.", "The band gap is indirect, from a point near k = (0.27, 0, −0.52) to Γ. Both edges of the gap belong to the majority spin. The least direct gap within one spin lies at Γ. Here k is in the reciprocal axes of the conventional cell."]}, "run_times": {"relaxation_and_ground_state": ["The learned potential PET-OMat, first guess at the structure, which DFT may not use (20 atoms): 11 s on 4 vCPUs (AMD EPYC).", "r²SCAN+U single point, 10 runs (20 atoms): from 14 s (36 k-points, light settings) to 36 s (48 k-points, spin-polarised, light settings) on 4 vCPUs (AMD EPYC), summing to 3.6 min.", "r²SCAN+U single point, 13 runs (spin-polarised): from 9 s (20 atoms, 36 k-points, light settings) to 1.9 min (80 atoms, 48 k-points) on 16 vCPUs (AMD EPYC), summing to 6.8 min.", "r²SCAN+U search for the lowest filling of the orbitals, 2 runs (20 atoms, 12 k-points, spin-polarised, light settings): 11 to 56 s each on 4 vCPUs (AMD EPYC).", "r²SCAN+U relaxation (20 atoms, 36 k-points, spin-polarised, 6 steps): 17 s on 16 vCPUs (AMD EPYC).", "r²SCAN+U single point with band energies, 3 runs (20 atoms, spin-polarised): from 13 s (24 k-points, bands at 17 k-points) to 39 s (192 k-points, bands at 50 k-points) on 16 vCPUs (AMD EPYC), summing to 87 s.", "r²SCAN+U+SOC single point with band energies (20 atoms, 24 k-points, bands at 17 k-points): 74 s on 16 vCPUs (AMD EPYC).", "Together these used 2.9 vCPU-hours."]}}